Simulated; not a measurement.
{"formula": "RbMg4AsP2", "space_group": "P4/mmm", "property": "band gap", "method": {"name": "HSE06, without phonons or spin–orbit coupling, but for the values that name the coupling", "program": "dft", "known_error": "In our tests on 150 semiconductors to which it gave 1 to 4 eV, HSE06 missed the measured gap by 0.3 eV on average, and was up to about 1 eV too narrow in ionic ones."}, "notes": ["HSE06's band edges were sought on its k-mesh, at points where the ground state's bands lie at or near their edges, and where its own levels pointed to a narrower gap. So a place that symmetry doesn't fix is usually taken from those bands, and is only rough.", "Coordinates of k are in the reciprocal axes of the conventional cell."], "values": {"band_gap_eV": 1.75, "gap_type": "indirect", "valence_top_at": "near k = (0.12, 0.12, 0)", "conduction_bottom_at": "M", "least_direct_gap_eV": 2.09, "least_direct_gap_at": "Γ", "band_gap_with_spin_orbit_eV": 1.75}, "structure": {"cell": {"a": 4.376, "c": 10.302}, "sites": [["Rb", "1a", 0, 0, 0], ["Mg", "4i", 0, 0.5, 0.3365], ["As", "1b", 0, 0, 0.5], ["P", "2h", 0.5, 0.5, 0.2148]], "relaxed_in": "r²SCAN+rVV10", "starting_structure": "a calculated one from the Alexandria database"}, "ground_state": {"method": "r²SCAN+rVV10", "program": "dft", "energy_above_hull_meV_per_atom": 37, "band_gap_eV": 1.44, "magnetic_order": "none"}, "notes_on_the_results": {"notes": ["Spin–orbit coupling doesn't change the gap in r²SCAN on this structure, and so is taken not to change HSE06's."]}, "run_times": {"this_property": ["HSE06 single point with band energies (8 atoms, 72 k-points, bands at 4 k-points): 8 s on 16 vCPUs (Intel Xeon).", "r²SCAN single point, 2 runs (8 atoms): 12 s (64 k-points) and 17 s (196 k-points) on 4 vCPUs (Intel Xeon).", "r²SCAN single point with band energies, 2 runs (8 atoms, 64 k-points): 9 s (bands at 24 k-points) and 13 s (bands at 42 k-points) on 4 vCPUs (Intel Xeon).", "r²SCAN+SOC single point with band energies (8 atoms, 64 k-points, with a search for the band edges over many further k-points): 11 s on 16 vCPUs (Intel Xeon).", "Together these used 8.5 vCPU-minutes.", "Of these, the runs added for a study of the band edges with spin–orbit coupling (methods run: r²SCAN, r²SCAN+SOC) used 6.3 vCPU-minutes.", "A calculation may also rest on runs that weren't added for it."]}}